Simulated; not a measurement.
{"formula": "GaPSe4", "space_group": "P2_1/c", "property": "spin–orbit splittings at the band edges", "method": {"name": "r²SCAN with spin–orbit coupling", "program": "dft", "known_error": "In our tests on 11 semiconductors with no atom heavier than tellurium, r²SCAN's split-off energies were typically 5% under the measured ones (in Carrier and Wei, arXiv:cond-mat/0403409), while its gaps are usually too narrow, and its spin splittings have had only one test against measurement (Sakano et al., arXiv:1205.3005)."}, "notes": ["The bands, and so the gap, were made self-consistent with spin–orbit coupling, with no atom moved.", "The crystal has an inversion, which with time reversal keeps every level twofold, so no band's spins are split.", "Coordinates of k are in the reciprocal axes of the conventional cell.", "The remaining notes are on the crystal's structure and ground state.", "The gap in r²SCAN+rVV10 is typically 20 to 30% too narrow, by our tests."], "structure": {"cell": {"a": 8.128, "b": 8.202, "c": 12.417, "beta": 129.97}, "sites": [["Ga", "4e", 0.1252, 0.0335, 0.3793], ["P", "4e", 0.1438, 0.2438, 0.644], ["Se", "4e", 0.2126, 0.7317, 0.9899], ["Se", "4e", 0.2516, 0.2232, 0.0197], ["Se", "4e", 0.2572, 0.0184, 0.7731], ["Se", "4e", 0.2896, 0.0307, 0.2727]], "relaxed_in": "r²SCAN+rVV10", "starting_structure": "a guess, made by putting other elements into another crystal's structure, and relaxing or resizing it with learned potentials"}, "values": {"r²SCAN_gap_without_the_coupling_eV": 1.58, "r²SCAN_gap_with_the_coupling_eV": 1.58, "valence_top_at": "Γ", "conduction_bottom_at": "near k = (0, 0, 0.21)", "valence_spin_splitting_meV": 0, "valence_spin_splitting_coefficient_α_eV_Å": 0, "conduction_spin_splitting_meV": 0, "conduction_spin_splitting_coefficient_α_eV_Å": 0}, "ground_state": {"method": "r²SCAN+rVV10", "program": "dft", "energy_above_hull_meV_per_atom": 0, "magnetic_order": "none"}, "notes_on_the_results": {"notes": ["Without the coupling, neither edge is a threefold level that lies clear of the other bands, so no split-off energy is given."]}, "run_times": {"this_property": ["r²SCAN single point (24 atoms, 3×3×3 k-mesh): 27 s on 4 vCPUs (AMD EPYC).", "r²SCAN single point (24 atoms, 72 k-points): 15 s on 16 vCPUs (AMD EPYC).", "r²SCAN single point with band energies, 2 runs (24 atoms, 3×3×3 k-mesh): 13 s (bands at 16 k-points) and 29 s (bands at 68 k-points) on 16 vCPUs (AMD EPYC).", "r²SCAN+SOC single point with band energies (24 atoms, 3×3×3 k-mesh, with a search for the band edges over many further k-points): 34 s on 16 vCPUs (AMD EPYC).", "Together these used 26 vCPU-minutes."]}}